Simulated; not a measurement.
{"formula": "TiVSb", "space_group": "I4/mmm", "property": "optical response and colour of a metal", "method": {"name": "r²SCAN", "program": "dft", "known_error": "In our tests on 21 metals, its reflectance near 633 nm missed the measured one by 4 percentage points in the median, but by 19 to 28 in copper, TiN and AuAl₂, and in an earlier test by 38 in VN."}, "notes": ["The spectrum is that of independent particles, without local fields or spin–orbit coupling. The free electrons' damping isn't calculated, but taken as 0.1 eV. The transitions between bands are smeared by 0.1 eV, and their lifetimes, which would smooth peaks and dips, are left out.", "A reflectance is a flat surface's at normal incidence, and the colour is that of its mirror reflection in daylight. They and ε are means over polarisations. The film is free-standing and has that mean ε, and the sunlight is AM1.5G. The sphere is far smaller than the wavelength, and a value for a range is a mean over photon energy. The dip is the lowest clear local minimum from 390 to 750 nm, and its place is only rough.", "These are the figures of the magnetic order that is given, and can change much with that order. The plasma energy and colour can be far off if the moments are false.", "The lowest plasmon is taken as the first energy at which ε₁ rises through zero with an ε₂ under 2, or under 5 if that zero is sharp. The strongest peak of energy loss can lie far higher. Over 8 eV ε₁ often grazes zero, so the plasmon can be many eV wide, and another zero could have counted. Its energy hasn't been tested against measurement."], "caution": "The crystal's structure or ground state is in some doubt; see the notes after the results.", "structure": {"cell": {"a": 3.942, "c": 13.819}, "sites": [["Ti", "4e", 0, 0, 0.1572], ["V", "4c", 0, 0.5, 0], ["Sb", "4e", 0, 0, 0.3596]], "relaxed_in": "r²SCAN", "starting_structure": "a calculated one from the Alexandria database"}, "values": {"unscreened_plasma_energy_of_free_electrons_eV": 2.74, "least_unscreened_plasma_energy_over_polarisations_eV": 2.22, "polarisation_of_plasmon_and_onset": "across c", "lowest_plasmon_eV": 18.36, "interband_onset_eV": null, "reflectance_percent": {"450 nm": 40, "550 nm": 48, "633 nm": 51, "650 nm": 52}, "permittivity_at_633_nm": {"ε1": 0.71, "ε2": 18}, "dip_in_reflectance": {"wavelength_nm": 440, "reflectance_percent": 39}, "interband_ε2": {"0.5 eV": 49, "0.75 eV": 40, "1 eV": 35, "1.25 eV": 30, "1.5 eV": 23, "2 eV": 17, "3 eV": 12, "5 eV": 8.4}, "colour_CIELAB": {"L*": 75, "a*": -1, "b*": 8, "C*": 8}, "sunlight_absorbed_by_an_opaque_piece_percent": 47, "daylight_through_a_10_nm_film_percent": 28, "width_of_hyperbolic_range_eV": 0.0, "absorption_of_a_small_sphere_in_water_um2_per_um3": {"400 to 700 nm": 16, "700 to 1350 nm": 5.3}, "mean_interband_ε2_from_800_to_2500_nm": 34}, "ground_state": {"method": "r²SCAN", "program": "dft", "energy_above_hull_meV_per_atom": 15, "magnetic_order": "antiferromagnetic"}, "notes_on_the_results": {"notes": ["The free electrons' plasma energy is 2.74 eV (3.0 across c and 2.2 along c). The plasmon is given for light polarised across c, where the crystal conducts best. That polarisation's ε₁ first rises through zero at 0.57 eV, but with an ε₂ of 45 that is too damped to count as a plasmon. The lowest zero that is sharp, or has little loss, is the plasmon at 18.36 eV.", "Up to 8 eV, the mean ε₂ of the transitions between bands has local peaks of 14 at 3.6 eV and 9.7 at 6.7 eV. For light polarised across c, the ε₂ of the transitions between bands is already over 1 at 0.3 eV, the lowest energy that is looked at, so no onset is given. A clear window, in which it stays under 1 just above the plasmon, is looked for only where the plasmon lies under 5 eV.", "At 633 nm, depending on the polarisation, it reflects 53% across c and 48% along c, a contrast of 5 points.", "The absorption of a small sphere of it in water has no strong, clear peak between 0.5 and 5 eV, but rises to 55 μm² per μm³ by 5 eV. The sphere's plasmon needs ε₁ near −3.5 and a small ε₂.", "From 5.07 eV to 6.68 eV, ε₁ is negative for one polarisation and positive for another, and that is the widest of several such stretches. But to count as hyperbolic it has to be larger in size than ε₂ in both, and no such range is 0.05 eV wide. Within that stretch it comes nearest at 6.28 eV, where ε is −1.3 + 7.2i across c and 4.0 + 9.3i along c.", "The remaining notes are on the crystal's structure and ground state.", "Only some starts reach its moments, and DFT often gives such a metal moments that the real one lacks, so this one's may not be real."]}, "run_times": {"this_property": ["r²SCAN single point with independent-particle optics (6 atoms, 800 k-points, 400-point k-mesh for the optics, 94 bands, k·p interpolation between the k-points, spin-polarised): 1.8 min on 4 vCPUs (AMD EPYC)."]}}